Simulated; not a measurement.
{"subject": "A step of wet etching: the Si–O bond of Si(OH)F₂–OSiH₃, attacked in water by H₃PO₄, with 6 further water molecules", "context": "The cluster is a free molecule that stands for one site of SiO₂, with no lattice to hold it. The etchant is met in hot phosphoric acid. Clusters and etchants are crossed systematically, so this needn't be a workable etch, and one step's rate isn't a film's etch rate.", "cluster_smiles": "O[Si:1](F)(F)[O:2][SiH3]", "etchant_smiles": "[OH:3]P(O)(O)=O", "numbered_atoms": "1 is the centre, 2 leaves it, and 3 or an atom like it attacks. Protons on N, O, S and halogens are free to move, so the names are of the starting forms.", "total_charge": 0, "method": {"search": "A learned potential (OrbMol-v2), with a correction for the solvent that we fitted to DFT, searched at random for the complexes, intermediates and saddles, with protons passing directly or by way of the other molecules. It kept only paths on which the named etchant breaks the named bond, though a water may bind the centre too, and which leave the cluster's other bonds whole. So an attack by another of the molecules, on another bond or on a capping group may be faster. Most of that search ran on a quicker network that we taught to copy the potential, which then refined the lowest. All structures are closed shells, so no path by way of radicals, or of the solid's own electrons and holes, was searched.", "structures_and_vibrations": "B3LYP-D4 in PySCF, in a C-PCM continuum of water with SMD's radii (but at least 2 Å for metals), then converged the lowest candidates, followed each saddle downhill to both its ends by relaxations in short steps, and gave the vibrations, by differences of its forces. Its basis is def2-SVP on H to F, and def2-TZVP on heavier atoms without the main groups' f functions, with diffuse functions on N, chalcogens and halogens. Every structure, vibration and energy here is from DFT or beyond. ", "energies": "Final energies are single points by PySCF, in the def2-TZVPD basis with density fitting, in SMD's continuum of water at 25 °C, with SMD18's radii for Br and I and at least 2 Å for each metal. Elements past Kr have def2's scalar-relativistic core potentials, and there is no other relativity, no spin–orbit coupling and no counterpoise correction. The second continuum is C-PCM, with 1.2 times the van der Waals radii (1.32 Å for H, and at least 2.4 Å for metals) and no surface tensions. The values in a vacuum are on the same structures. There most ions with two or more negative charges don't bind their last electrons, which only the basis holds in. CCSD(T) is a composite estimate of its basis limit in a vacuum, with ωB97M-V's solvation energy added: Hartree–Fock in quadruple zeta, MP2's correlation extrapolated from triple and quadruple zeta (both by PySCF), and Psi4's DLPNO-CCSD(T) less its local MP2 in triple zeta, with its normal cut-offs, but for a tight one on pairs and looser ones on triples. The bases are jun-cc-pV(n+d)Z for H, B to F and Al to Cl, cc-pwCVnZ for the d block, and aug-cc-pwCVnZ less its highest diffuse shell for the heavier p block, with core potentials from Cu on. The d block's outer cores and the heavier p block's d shells are correlated, and other cores are frozen. On 14 small reactions of ours, the local approximation was 0.014 eV (0.6% of their mean size) from canonical CCSD(T) on average, and at most 0.04 eV (3%), and bound every complex a little too weakly.", "charges_and_bond_orders": "Charges, Wiberg's bond orders (both in intrinsic atomic orbitals) and frontier levels are ωB97M-V's in SMD. Atoms are numbered by their lines in that point's own structure, and angles are in degrees.", "free_energies": "A free energy adds to each method's energy the zero-point and thermal terms of a rigid rotor and harmonic oscillator, with Grimme's free-rotor entropy for soft modes, at 1 mol/L. Each state is the lowest arrangement that was found for it, with no symmetry number or entropy of conformers, so values are for one bond. Changes of conformer and of hydrogen bonds, the moves of protons away from an intermediate's centre or within the reactants' and products' complexes, and a metal's uptake of water are all taken to be fast.", "barriers_and_rates": "The barrier is the largest rise in free energy along the path, from the separate reactants, their complex, or any intermediate that is reached before that rise's top. B3LYP-D4, with estimated thermal terms, judges which minima off the path are so reached. But where such a minimum seemed deep enough to raise the barrier, and its way in lay within about 30 kJ/mol of that top, ωB97M-V at 25 °C settles it for all methods. Every method's barrier is along the path that is lowest by ωB97M-V, which needn't be its own lowest. Rates are Eyring's, with no tunnelling or recrossing. The continuum is that of pure water at 25 °C at every temperature, which is a rough stand-in for a hot or concentrated bath, and its own entropy is counted in the energy. Bringing molecules together costs a gas's entropy here, so a barrier from the separate reactants probably grows too fast with temperature, by roughly 15 kJ/mol in 100 K, and these rates give no reliable activation energy."}, "known_errors": "These calculations missed their check against measurements, in every method. On 31 measured rates of molecules in water, ωB97M-V's barriers are 13 kJ/mol (17%) off on average, which is over a hundredfold in rate. It orders 49 of 53 clearly different pairs of molecules' rates rightly, but its differences are about as far off as the measured ones are large. Against 19 etch rates of Si, Ge and their compounds, each taken as one site's barrier, it's 27 kJ/mol (30%) off, and orders only 16 of 21 clear pairs rightly, so it doesn't predict selectivities. Its 22 activation energies are 30 kJ/mol (51%) too low on average. No molecule tested an oxidation, fluoride's attack on Si, or any bond of Si or Ge but Si–O, and nothing tested HfO₂, ZrO₂, a low-k film or any III–V compound but AlN. For Si–O bonds, ωB97M-V's barriers are 13 kJ/mol (19%) too high on average for four methylsiloxanes with H₃O⁺ and OH⁻, but 30 (30%) too low against six etch rates of silica. In our own tests, three new searches in place of the one, with an earlier and less thorough way of following them up, moved 102 barriers by 4 kJ/mol (6%) on average, 13 of them by over 10, and by at most 26. Converging and vibrating the structures again in a triple-zeta basis on every atom moved 21 smaller cases' barriers by 1.2 kJ/mol (1.4%) on average, and by at most 4. The forces leave out the grid's response. Adding it, on a finer grid, moved 34 structures' free energies by 0.3 kJ/mol on average (0.4% of a typical barrier), and by at most 3.", "separate_reactants": {"about": "The zero of every level is the cluster alone at 1 mol/L, and the etchant together with its waters at 1 mol/L, each in the continuum.", "cluster": {"centre": "Si2", "centre's_charge": 2.09, "centre's_neighbours": [{"atoms": "Si2–O5", "group": "O(Si), which leaves", "length_ang": 1.585, "bond_order": 0.78, "charge": -1.02, "hydrogen_bonds_accepted": 0}, {"atoms": "Si2–O1", "group": "OH", "length_ang": 1.609, "bond_order": 0.79, "charge": -0.91, "hydrogen_bonds_accepted": 0, "angle_from_the_leaving_atom": 111}, {"atoms": "Si2–F3", "group": "F", "length_ang": 1.598, "bond_order": 0.64, "charge": -0.58, "hydrogen_bonds_accepted": 0, "angle_from_the_leaving_atom": 110}, {"atoms": "Si2–F4", "group": "F", "length_ang": 1.598, "bond_order": 0.64, "charge": -0.58, "hydrogen_bonds_accepted": 0, "angle_from_the_leaving_atom": 110}], "highest_filled_eV": -11.554, "lowest_empty_eV": 0.622, "imaginary_modes_counted_as_real_per_cm": ["61i"]}, "etchant_with_its_waters": {"molecules": "H₃PO₄ + 6 H₂O", "highest_filled_eV": -11.023}}, "mechanism": "associative: the centre takes a new group, and the bond breaks afterwards", "lowest_path_found": [{"point": "the reactants' complex", "molecules": "Si₂H₄O₂F₂ + H₃PO₄ + 6 H₂O", "free_energy_at_25_C_kJ_per_mol": {"ωB97M-V": 15.8, "PBE0-D3(BJ)": 12.5, "r²SCAN-D4": 10.4, "LC-ωPBE-D3(BJ)": 14.4, "ωB97M-V in C-PCM": 25.2}, "energy_without_thermal_terms_by_ωB97M-V_kJ_per_mol": -46.7, "centre": "Si2", "centre's_charge": 2.06, "centre's_neighbours": [{"atoms": "Si2–O5", "group": "O(Si), which leaves", "length_ang": 1.596, "bond_order": 0.77, "charge": -1.02, "hydrogen_bonds_accepted": 0}, {"atoms": "Si2–O1", "group": "OH", "length_ang": 1.603, "bond_order": 0.82, "charge": -0.92, "hydrogen_bonds_accepted": 1, "angle_from_the_leaving_atom": 115}, {"atoms": "Si2–F3", "group": "F", "length_ang": 1.598, "bond_order": 0.64, "charge": -0.58, "hydrogen_bonds_accepted": 0, "angle_from_the_leaving_atom": 111}, {"atoms": "Si2–F4", "group": "F", "length_ang": 1.599, "bond_order": 0.64, "charge": -0.58, "hydrogen_bonds_accepted": 0, "angle_from_the_leaving_atom": 107}]}, {"point": "saddle 1", "what": "Between the two ends of its descents, Si2–O11 forms.", "unstable_mode_per_cm": "143i", "that_mode_mostly_changes": ["Si2–O11"], "free_energy_at_25_C_kJ_per_mol": {"ωB97M-V": 26.6, "PBE0-D3(BJ)": 33.9, "r²SCAN-D4": 26.9, "LC-ωPBE-D3(BJ)": 30.1, "ωB97M-V in C-PCM": 39.4}, "energy_without_thermal_terms_by_ωB97M-V_kJ_per_mol": -36.9, "centre": "Si2", "centre's_charge": 1.99, "centre's_neighbours": [{"atoms": "Si2–O5", "group": "O(Si), which leaves", "length_ang": 1.616, "bond_order": 0.72, "charge": -1.02, "hydrogen_bonds_accepted": 0}, {"atoms": "Si2–O1", "group": "OH", "length_ang": 1.619, "bond_order": 0.8, "charge": -0.92, "hydrogen_bonds_accepted": 0, "angle_from_the_leaving_atom": 123}, {"atoms": "Si2–F3", "group": "F", "length_ang": 1.614, "bond_order": 0.62, "charge": -0.59, "hydrogen_bonds_accepted": 0, "angle_from_the_leaving_atom": 114}, {"atoms": "Si2–F4", "group": "F", "length_ang": 1.646, "bond_order": 0.57, "charge": -0.62, "hydrogen_bonds_accepted": 0, "angle_from_the_leaving_atom": 100}, {"atoms": "Si2–O11", "group": "O(P)", "length_ang": 2.223, "bond_order": 0.23, "charge": -0.98, "hydrogen_bonds_accepted": 1, "angle_from_the_leaving_atom": 84}], "other_imaginary_modes_counted_as_real_per_cm": ["8i"]}, {"point": "intermediate 1", "what": "an adduct", "molecules": "Si₂H₆PO₆F₂⁻ + H₃O⁺ + 5 H₂O", "free_energy_at_25_C_kJ_per_mol": {"ωB97M-V": 22.5, "PBE0-D3(BJ)": 24.6, "r²SCAN-D4": 18.0, "LC-ωPBE-D3(BJ)": 22.1, "ωB97M-V in C-PCM": 37.0}, "energy_without_thermal_terms_by_ωB97M-V_kJ_per_mol": -55.5, "centre": "Si2", "centre's_charge": 1.96, "centre's_neighbours": [{"atoms": "Si2–O5", "group": "O(Si), which leaves", "length_ang": 1.649, "bond_order": 0.69, "charge": -1.03, "hydrogen_bonds_accepted": 0}, {"atoms": "Si2–O1", "group": "OH", "length_ang": 1.672, "bond_order": 0.69, "charge": -0.87, "hydrogen_bonds_accepted": 1, "angle_from_the_leaving_atom": 124}, {"atoms": "Si2–F3", "group": "F", "length_ang": 1.652, "bond_order": 0.57, "charge": -0.58, "hydrogen_bonds_accepted": 1, "angle_from_the_leaving_atom": 117}, {"atoms": "Si2–F4", "group": "F", "length_ang": 1.712, "bond_order": 0.51, "charge": -0.64, "hydrogen_bonds_accepted": 0, "angle_from_the_leaving_atom": 92}, {"atoms": "Si2–O9", "group": "O(P)", "length_ang": 1.773, "bond_order": 0.5, "charge": -0.98, "hydrogen_bonds_accepted": 0, "angle_from_the_leaving_atom": 92}]}, {"point": "saddle 2", "what": "Between the two ends of its descents, H24 moves from O9 to O5.", "unstable_mode_per_cm": "420i", "that_mode_mostly_changes": ["O9–H24", "O5–H24"], "free_energy_at_25_C_kJ_per_mol": {"ωB97M-V": 53.0, "PBE0-D3(BJ)": 47.6, "r²SCAN-D4": 40.8, "LC-ωPBE-D3(BJ)": 46.8, "ωB97M-V in C-PCM": 68.1}, "energy_without_thermal_terms_by_ωB97M-V_kJ_per_mol": -15.6, "note": "By ωB97M-V, with the thermal terms, it lies under a neighbouring minimum, and so is no barrier from that side.", "centre": "Si2", "centre's_charge": 1.98, "centre's_neighbours": [{"atoms": "Si2–O5", "group": "OH(Si), which leaves", "length_ang": 1.866, "bond_order": 0.43, "charge": -0.9, "hydrogen_bonds_accepted": 0}, {"atoms": "Si2–O1", "group": "OH", "length_ang": 1.649, "bond_order": 0.72, "charge": -0.89, "hydrogen_bonds_accepted": 1, "angle_from_the_leaving_atom": 92}, {"atoms": "Si2–F3", "group": "F", "length_ang": 1.667, "bond_order": 0.55, "charge": -0.63, "hydrogen_bonds_accepted": 0, "angle_from_the_leaving_atom": 175}, {"atoms": "Si2–F4", "group": "F", "length_ang": 1.635, "bond_order": 0.6, "charge": -0.58, "hydrogen_bonds_accepted": 0, "angle_from_the_leaving_atom": 86}, {"atoms": "Si2–O11", "group": "O(P)", "length_ang": 1.675, "bond_order": 0.64, "charge": -0.98, "hydrogen_bonds_accepted": 0, "angle_from_the_leaving_atom": 89}], "other_changing_bonds": [{"atoms": "O5–H24", "length_ang": 1.144, "bond_order": 0.47}, {"atoms": "O9–H24", "length_ang": 1.273, "bond_order": 0.35}]}, {"point": "intermediate 2", "what": "an adduct", "molecules": "Si₂H₆PO₆F₂⁻ + H₃O⁺ + 5 H₂O", "free_energy_at_25_C_kJ_per_mol": {"ωB97M-V": 57.3, "PBE0-D3(BJ)": 52.0, "r²SCAN-D4": 48.5, "LC-ωPBE-D3(BJ)": 51.4, "ωB97M-V in C-PCM": 71.6}, "energy_without_thermal_terms_by_ωB97M-V_kJ_per_mol": -15.9, "centre": "Si2", "centre's_charge": 1.98, "centre's_neighbours": [{"atoms": "Si2–O5", "group": "OH(Si), which leaves", "length_ang": 1.93, "bond_order": 0.38, "charge": -0.86, "hydrogen_bonds_accepted": 0}, {"atoms": "Si2–O1", "group": "OH", "length_ang": 1.635, "bond_order": 0.76, "charge": -0.89, "hydrogen_bonds_accepted": 1, "angle_from_the_leaving_atom": 90}, {"atoms": "Si2–F3", "group": "F", "length_ang": 1.659, "bond_order": 0.55, "charge": -0.63, "hydrogen_bonds_accepted": 0, "angle_from_the_leaving_atom": 174}, {"atoms": "Si2–F4", "group": "F", "length_ang": 1.64, "bond_order": 0.58, "charge": -0.57, "hydrogen_bonds_accepted": 1, "angle_from_the_leaving_atom": 84}, {"atoms": "Si2–O11", "group": "O(P)", "length_ang": 1.659, "bond_order": 0.67, "charge": -0.98, "hydrogen_bonds_accepted": 0, "angle_from_the_leaving_atom": 88}]}, {"point": "saddle 3", "what": "Between the two ends of its descents, Si2–O5 breaks.", "unstable_mode_per_cm": "135i", "that_mode_mostly_changes": ["Si2–O5"], "free_energy_at_25_C_kJ_per_mol": {"ωB97M-V": 55.6, "PBE0-D3(BJ)": 51.8, "r²SCAN-D4": 48.2, "LC-ωPBE-D3(BJ)": 53.6, "ωB97M-V in C-PCM": 70.7}, "energy_without_thermal_terms_by_ωB97M-V_kJ_per_mol": -21.1, "note": "By ωB97M-V, with the thermal terms, it lies under a neighbouring minimum, and so is no barrier from that side.", "centre": "Si2", "centre's_charge": 2.01, "centre's_neighbours": [{"atoms": "Si2–O5", "group": "OH(Si), which leaves", "length_ang": 2.228, "bond_order": 0.22, "charge": -0.86, "hydrogen_bonds_accepted": 0}, {"atoms": "Si2–O1", "group": "OH", "length_ang": 1.616, "bond_order": 0.79, "charge": -0.9, "hydrogen_bonds_accepted": 1, "angle_from_the_leaving_atom": 85}, {"atoms": "Si2–F3", "group": "F", "length_ang": 1.633, "bond_order": 0.58, "charge": -0.61, "hydrogen_bonds_accepted": 0, "angle_from_the_leaving_atom": 175}, {"atoms": "Si2–F4", "group": "F", "length_ang": 1.61, "bond_order": 0.62, "charge": -0.57, "hydrogen_bonds_accepted": 0, "angle_from_the_leaving_atom": 80}, {"atoms": "Si2–O11", "group": "O(P)", "length_ang": 1.635, "bond_order": 0.69, "charge": -0.98, "hydrogen_bonds_accepted": 0, "angle_from_the_leaving_atom": 84}]}, {"point": "the products' complex", "molecules": "SiH₂PO₅F₂⁻ + SiH₄O + H₃O⁺ + 5 H₂O", "free_energy_at_25_C_kJ_per_mol": {"ωB97M-V": 36.5, "PBE0-D3(BJ)": 26.7, "r²SCAN-D4": 24.1, "LC-ωPBE-D3(BJ)": 34.8, "ωB97M-V in C-PCM": 51.2}, "energy_without_thermal_terms_by_ωB97M-V_kJ_per_mol": -35.6, "centre": "Si2", "centre's_charge": 2.07, "centre's_neighbours": [{"atoms": "Si2–O5", "group": "OH(Si), which leaves", "length_ang": 4.26, "bond_order": 0, "charge": -0.91, "hydrogen_bonds_accepted": 1}, {"atoms": "Si2–O1", "group": "OH", "length_ang": 1.598, "bond_order": 0.82, "charge": -0.91, "hydrogen_bonds_accepted": 1}, {"atoms": "Si2–F3", "group": "F", "length_ang": 1.594, "bond_order": 0.65, "charge": -0.57, "hydrogen_bonds_accepted": 0}, {"atoms": "Si2–F4", "group": "F", "length_ang": 1.593, "bond_order": 0.65, "charge": -0.56, "hydrogen_bonds_accepted": 0}, {"atoms": "Si2–O11", "group": "O(P)", "length_ang": 1.613, "bond_order": 0.73, "charge": -0.99, "hydrogen_bonds_accepted": 0}]}], "barrier": {"at_25_C_kJ_per_mol": {"ωB97M-V": 57.3, "PBE0-D3(BJ)": 52.0, "r²SCAN-D4": 48.5, "LC-ωPBE-D3(BJ)": 53.6, "ωB97M-V in C-PCM": 71.6}, "range_over_the_methods_kJ_per_mol": 23.1, "that_range_as_percent_of_ωB97M-V's_barrier": 40, "by_ωB97M-V_it_runs": "from the separate reactants to intermediate 2", "its_parts_by_ωB97M-V_kJ_per_mol": {"energy_in_a_vacuum": 5.3, "the_continuum": -21.2, "zero_point_energy": 12.4, "thermal_enthalpy": -2.6, "minus_T_times_entropy": 63.5}, "the_same_rise_by_the_structures'_B3LYP-D4_kJ_per_mol": 44.2}, "rates": [{"celsius": 25, "barrier_by_ωB97M-V_kJ_per_mol": 57.3, "log10_of_the_rate_per_second_with_1_mol_per_L_of_etchant": {"ωB97M-V": 2.8, "PBE0-D3(BJ)": 3.7, "r²SCAN-D4": 4.3, "LC-ωPBE-D3(BJ)": 3.4, "ωB97M-V in C-PCM": 0.3}, "log10_of_the_dilute_rate_constant_from_the_separate_reactants_by_ωB97M-V_L_per_mol_s": 2.8}, {"celsius": 80, "barrier_by_ωB97M-V_kJ_per_mol": 68.8, "log10_of_the_rate_per_second_with_1_mol_per_L_of_etchant": {"ωB97M-V": 2.7, "PBE0-D3(BJ)": 3.4, "r²SCAN-D4": 3.9, "LC-ωPBE-D3(BJ)": 3.2, "ωB97M-V in C-PCM": 0.6}}, {"celsius": 160, "barrier_by_ωB97M-V_kJ_per_mol": 85.4, "log10_of_the_rate_per_second_with_1_mol_per_L_of_etchant": {"ωB97M-V": 2.7, "PBE0-D3(BJ)": 3.1, "r²SCAN-D4": 3.6, "LC-ωPBE-D3(BJ)": 2.9, "ωB97M-V in C-PCM": 0.9}}], "other_minima": [{"point": "intermediate 3", "what": "an adduct", "molecules": "Si₂H₈PO₇F₂⁻ + H₃O⁺ + 4 H₂O", "free_energy_at_25_C_kJ_per_mol": {"ωB97M-V": 31.8, "PBE0-D3(BJ)": 39.3, "r²SCAN-D4": 27.4, "LC-ωPBE-D3(BJ)": 29.6, "ωB97M-V in C-PCM": 46.3}, "energy_without_thermal_terms_by_ωB97M-V_kJ_per_mol": -50.8, "centre": "Si2", "centre's_charge": 1.89, "centre's_neighbours": [{"atoms": "Si2–O5", "group": "O(Si), which leaves", "length_ang": 1.75, "bond_order": 0.54, "charge": -1.0, "hydrogen_bonds_accepted": 1}, {"atoms": "Si2–O1", "group": "OH₂", "length_ang": 1.877, "bond_order": 0.42, "charge": -0.69, "hydrogen_bonds_accepted": 0, "angle_from_the_leaving_atom": 87}, {"atoms": "Si2–F3", "group": "F", "length_ang": 1.714, "bond_order": 0.49, "charge": -0.61, "hydrogen_bonds_accepted": 1, "angle_from_the_leaving_atom": 172}, {"atoms": "Si2–F4", "group": "F", "length_ang": 1.695, "bond_order": 0.51, "charge": -0.63, "hydrogen_bonds_accepted": 0, "angle_from_the_leaving_atom": 91}, {"atoms": "Si2–O9", "group": "O(P)", "length_ang": 1.782, "bond_order": 0.5, "charge": -0.98, "hydrogen_bonds_accepted": 0, "angle_from_the_leaving_atom": 91}, {"atoms": "Si2–O17", "group": "OH", "length_ang": 1.759, "bond_order": 0.56, "charge": -0.83, "hydrogen_bonds_accepted": 1, "angle_from_the_leaving_atom": 95}]}, {"point": "intermediate 4", "what": "an adduct", "molecules": "Si₂H₉PO₇F₂ + 5 H₂O", "free_energy_at_25_C_kJ_per_mol": {"ωB97M-V": 24.8, "PBE0-D3(BJ)": 35.0, "r²SCAN-D4": 24.5, "LC-ωPBE-D3(BJ)": 24.2, "ωB97M-V in C-PCM": 40.8}, "energy_without_thermal_terms_by_ωB97M-V_kJ_per_mol": -57.8, "centre": "Si2", "centre's_charge": 1.91, "centre's_neighbours": [{"atoms": "Si2–O5", "group": "O(Si), which leaves", "length_ang": 1.731, "bond_order": 0.56, "charge": -1.0, "hydrogen_bonds_accepted": 1}, {"atoms": "Si2–O1", "group": "OH₂", "length_ang": 1.831, "bond_order": 0.46, "charge": -0.7, "hydrogen_bonds_accepted": 0, "angle_from_the_leaving_atom": 90}, {"atoms": "Si2–F3", "group": "F", "length_ang": 1.699, "bond_order": 0.51, "charge": -0.61, "hydrogen_bonds_accepted": 1, "angle_from_the_leaving_atom": 177}, {"atoms": "Si2–F4", "group": "F", "length_ang": 1.686, "bond_order": 0.52, "charge": -0.62, "hydrogen_bonds_accepted": 0, "angle_from_the_leaving_atom": 91}, {"atoms": "Si2–O9", "group": "O(P)", "length_ang": 1.758, "bond_order": 0.53, "charge": -0.98, "hydrogen_bonds_accepted": 0, "angle_from_the_leaving_atom": 92}, {"atoms": "Si2–O17", "group": "OH₂", "length_ang": 1.852, "bond_order": 0.44, "charge": -0.7, "hydrogen_bonds_accepted": 0, "angle_from_the_leaving_atom": 92}]}], "ways_into_side_wells": [{"from": "intermediate 1", "to": "intermediate 3", "point": "saddle 4", "what": "Between the two ends of its descents, Si2–O15 forms.", "unstable_mode_per_cm": "83i", "that_mode_mostly_changes": ["Si2–O15"], "free_energy_at_25_C_kJ_per_mol": {"ωB97M-V": 47.8, "PBE0-D3(BJ)": 57.5, "r²SCAN-D4": 46.8, "LC-ωPBE-D3(BJ)": 51.7, "ωB97M-V in C-PCM": 63.0}, "energy_without_thermal_terms_by_ωB97M-V_kJ_per_mol": -32.5, "centre": "Si2", "centre's_charge": 1.94, "centre's_neighbours": [{"atoms": "Si2–O5", "group": "O(Si), which leaves", "length_ang": 1.679, "bond_order": 0.63, "charge": -1.01, "hydrogen_bonds_accepted": 1}, {"atoms": "Si2–O1", "group": "OH", "length_ang": 1.705, "bond_order": 0.62, "charge": -0.84, "hydrogen_bonds_accepted": 1, "angle_from_the_leaving_atom": 107}, {"atoms": "Si2–F3", "group": "F", "length_ang": 1.692, "bond_order": 0.53, "charge": -0.62, "hydrogen_bonds_accepted": 0, "angle_from_the_leaving_atom": 96}, {"atoms": "Si2–F4", "group": "F", "length_ang": 1.658, "bond_order": 0.57, "charge": -0.61, "hydrogen_bonds_accepted": 0, "angle_from_the_leaving_atom": 103}, {"atoms": "Si2–O10", "group": "O(P)", "length_ang": 1.744, "bond_order": 0.54, "charge": -0.98, "hydrogen_bonds_accepted": 0, "angle_from_the_leaving_atom": 97}, {"atoms": "Si2–O15", "group": "OH₂", "length_ang": 2.793, "bond_order": 0.09, "charge": -0.79, "hydrogen_bonds_accepted": 0, "angle_from_the_leaving_atom": 175}], "other_imaginary_modes_counted_as_real_per_cm": ["3i"]}, {"from": "intermediate 1", "to": "intermediate 4", "point": "saddle 5", "what": "Between the two ends of its descents, Si2–O15 forms and H25 moves from O12 to O1.", "unstable_mode_per_cm": "77i", "that_mode_mostly_changes": ["Si2–O15"], "free_energy_at_25_C_kJ_per_mol": {"ωB97M-V": 53.4, "PBE0-D3(BJ)": 62.7, "r²SCAN-D4": 51.2, "LC-ωPBE-D3(BJ)": 58.5, "ωB97M-V in C-PCM": 73.1}, "energy_without_thermal_terms_by_ωB97M-V_kJ_per_mol": -31.1, "centre": "Si2", "centre's_charge": 1.94, "centre's_neighbours": [{"atoms": "Si2–O5", "group": "O(Si), which leaves", "length_ang": 1.676, "bond_order": 0.63, "charge": -1.01, "hydrogen_bonds_accepted": 1}, {"atoms": "Si2–O1", "group": "OH", "length_ang": 1.709, "bond_order": 0.62, "charge": -0.84, "hydrogen_bonds_accepted": 1, "angle_from_the_leaving_atom": 106}, {"atoms": "Si2–F3", "group": "F", "length_ang": 1.691, "bond_order": 0.53, "charge": -0.62, "hydrogen_bonds_accepted": 0, "angle_from_the_leaving_atom": 97}, {"atoms": "Si2–F4", "group": "F", "length_ang": 1.658, "bond_order": 0.57, "charge": -0.61, "hydrogen_bonds_accepted": 0, "angle_from_the_leaving_atom": 103}, {"atoms": "Si2–O10", "group": "O(P)", "length_ang": 1.742, "bond_order": 0.54, "charge": -0.98, "hydrogen_bonds_accepted": 0, "angle_from_the_leaving_atom": 98}, {"atoms": "Si2–O15", "group": "OH₂", "length_ang": 2.813, "bond_order": 0.08, "charge": -0.8, "hydrogen_bonds_accepted": 0, "angle_from_the_leaving_atom": 174}], "other_changing_bonds": [{"atoms": "O1–H25", "length_ang": 1.452, "bond_order": 0.22}, {"atoms": "O12–H25", "length_ang": 1.05, "bond_order": 0.6}]}], "net_reaction": {"about": "That bond's reaction with the neutral reagent, between separate molecules in the continuum with no explicit water, each at 1 mol/L but for water, which is pure. Against eight measured equilibria, ωB97M-V's net reactions are 28 kJ/mol (109%) too favourable for the four in which HF replaces a borate's OH, and 6 (47%) off on average for the rest.", "smiles": "O=P(O)(O)O + O[Si](F)(F)O[SiH3] >> O=P(O)(O)O[Si](O)(F)F + O[SiH3]", "free_energy_at_25_C_kJ_per_mol": {"ωB97M-V": 23.0, "PBE0-D3(BJ)": 22.6, "r²SCAN-D4": 22.3, "LC-ωPBE-D3(BJ)": 23.1, "CCSD(T)": 23.3, "ωB97M-V in C-PCM": 24.6}, "energy_without_thermal_terms_by_ωB97M-V_kJ_per_mol": 20.0}, "other_saddles_or_held_points": {"about": "These are the structures' own B3LYP-D4 energies, with no thermal terms, above the reactants' complex. None is on the paths above.", "list": [{"between": ["intermediate 3", "an adduct"], "is_a_saddle": true, "energy_kJ_per_mol": 22.8, "changing_bonds_ang": ["O–H 1.21", "O–H 1.21"]}, {"between": ["an adduct", "an adduct"], "is_a_saddle": true, "energy_kJ_per_mol": 32.8, "changing_bonds_ang": ["O–H 1.48", "O–H 1.04", "O–H 1.15", "O–H 1.28"]}, {"between": ["the products' complex", "an adduct"], "is_a_saddle": true, "energy_kJ_per_mol": 34.3, "changing_bonds_ang": ["Si–O 2.39"]}, {"between": ["the products' complex", "an adduct"], "is_a_saddle": true, "energy_kJ_per_mol": 38.0, "changing_bonds_ang": ["O–H 1.42", "Si–O 2.44", "O–H 1.06"]}, {"between": ["intermediate 4", "an adduct"], "is_a_saddle": true, "energy_kJ_per_mol": 44.4, "changing_bonds_ang": ["O–H 1.06", "O–H 1.39", "O–H 1.44", "O–H 1.27", "O–H 1.08", "O–H 1.15"]}, {"between": ["the products' complex", "intermediate 1"], "is_a_saddle": true, "energy_kJ_per_mol": 45.0, "changing_bonds_ang": ["Si–O 1.92", "O–H 1.18", "O–H 1.24"]}]}, "starts_in_the_search": 9326, "series": ["Si–OSiH₃, with OH or F on the centre, in which what changes is the number of F groups on the centre", "Si(OH)F₂–OSiH₃ with each etchant"], "structures_ang": {"the separate cluster": ["O -1.799 0.250 1.042", "Si -0.204 0.268 1.256", "F 0.288 1.692 1.790", "F 0.234 -0.749 2.408", "O 0.548 -0.094 -0.092", "Si 0.784 -0.392 -1.704", "H -2.414 0.453 1.764", "H -0.520 -0.711 -2.328", "H 1.712 -1.537 -1.819", "H 1.371 0.819 -2.318"], "the reactants' complex": ["O -0.769 -1.173 -1.609", "Si 0.513 -1.728 -2.395", "F 0.195 -1.596 -3.956", "F 0.711 -3.296 -2.158", "O 1.896 -1.011 -2.043", "Si 3.013 0.201 -2.237", "O 2.002 -0.074 1.765", "P 0.647 0.484 1.251", "O 0.976 1.394 0.026", "O 0.181 1.380 2.448", "O -0.365 -0.577 0.894", "O -0.840 1.774 -1.694", "O -2.279 2.184 2.206", "O 0.220 -3.266 1.162", "O -2.986 -0.354 1.718", "O -2.773 3.109 -0.359", "O 2.748 -2.338 0.879", "H -0.663 -0.947 -0.634", "H 3.728 0.371 -0.957", "H 3.960 -0.228 -3.292", "H 2.337 1.448 -2.650", "H -0.092 -2.333 1.175", "H 0.219 1.556 -0.668", "H -0.763 1.753 2.380", "H -1.167 0.875 -1.874", "H 2.331 -0.967 1.356", "H -2.687 2.595 2.984", "H -2.702 1.287 2.101", "H -2.072 -0.520 1.387", "H 0.041 -3.608 2.050", "H -3.559 -0.462 0.944", "H -1.586 2.256 -1.245", "H -2.614 2.891 0.590", "H -2.655 4.069 -0.424", "H 1.884 -2.823 0.943", "H 2.969 -2.326 -0.065"], "saddle 1": ["O -0.233 -2.478 -1.282", "Si -0.198 -1.150 -2.209", "F -1.564 -0.315 -2.412", "F -0.271 -1.925 -3.659", "O 1.145 -0.279 -2.429", "Si 2.603 0.001 -3.127", "O 2.007 0.879 0.365", "P 0.486 1.107 0.212", "O 0.373 2.339 -0.740", "O -0.026 1.544 1.642", "O -0.288 -0.094 -0.255", "O -0.373 -0.862 3.227", "O -2.590 1.999 1.539", "O 0.452 -2.637 1.343", "O -2.768 -0.593 0.839", "O -2.040 3.229 -0.871", "O 2.800 -1.495 0.638", "H -0.067 -2.421 -0.310", "H 3.655 -0.708 -2.360", "H 2.603 -0.482 -4.529", "H 2.856 1.459 -3.099", "H 0.122 -2.033 2.060", "H -0.572 2.728 -0.833", "H -1.012 1.790 1.678", "H 0.204 -0.870 4.007", "H 2.337 -0.109 0.459", "H -3.091 2.299 2.313", "H -2.846 1.053 1.369", "H -2.645 -1.167 1.610", "H 0.429 -3.533 1.710", "H -1.867 -0.500 0.450", "H -0.214 0.005 2.805", "H -2.388 2.904 -0.007", "H -2.101 4.196 -0.828", "H 1.988 -2.009 0.891", "H 3.096 -1.871 -0.207"], "intermediate 1": ["O 0.843 1.790 1.344", "Si -0.074 0.477 1.824", "F 0.675 -0.946 2.200", "F 0.081 0.944 3.463", "O -1.721 0.494 1.903", "Si -2.867 0.842 3.034", "O -0.284 -0.917 -2.182", "P -1.062 -0.575 -0.936", "O -0.092 -0.032 0.126", "O -1.852 -1.808 -0.365", "O -2.222 0.437 -1.210", "O 1.476 -3.042 -1.368", "O -0.135 -3.318 0.948", "O 1.198 2.565 -1.185", "O -1.391 2.703 -2.103", "O 1.890 0.410 -2.420", "O 3.324 -1.110 -0.946", "H 1.122 2.373 2.065", "H -4.184 0.664 2.379", "H -2.743 2.243 3.506", "H -2.771 -0.078 4.193", "H 1.784 3.336 -1.220", "H 1.100 2.321 -0.223", "H -1.274 -2.467 0.129", "H 0.863 -2.410 -1.800", "H 1.006 -0.115 -2.395", "H -0.407 -4.089 1.471", "H 0.209 -2.661 1.584", "H 1.003 -3.286 -0.545", "H -0.442 2.737 -1.826", "H -1.377 2.737 -3.073", "H -1.917 1.335 -1.597", "H 1.690 1.295 -1.948", "H 2.529 -0.131 -1.816", "H 2.713 -1.895 -0.991", "H 3.311 -0.824 -0.019"], "saddle 2": ["O -0.084 -0.792 1.969", "Si 0.320 0.773 1.642", "F 1.708 0.687 2.562", "F -0.224 2.008 2.565", "O -1.237 1.025 0.645", "Si -2.679 1.786 1.042", "O 1.512 2.198 -1.957", "P 1.087 0.831 -1.304", "O -0.409 0.571 -1.557", "O 2.023 -0.241 -1.758", "O 1.217 1.069 0.258", "O 1.020 -2.797 -1.312", "O 1.691 -2.533 1.098", "O 3.663 -1.093 0.307", "O -2.214 -2.060 1.033", "O -1.562 -1.913 -1.615", "O 0.000 4.160 -1.093", "H -0.941 -1.171 1.618", "H -3.138 1.272 2.349", "H -3.632 1.428 -0.032", "H -2.495 3.253 1.092", "H 0.940 2.977 -1.659", "H -2.134 -2.091 -2.376", "H -0.995 0.809 -0.453", "H 0.053 -2.659 -1.451", "H 1.331 -2.727 0.129", "H 2.541 -1.989 0.903", "H 1.028 -1.896 1.518", "H 4.412 -1.614 -0.023", "H 3.202 -0.750 -0.497", "H -3.096 -1.704 1.220", "H -2.112 -2.018 0.052", "H -1.206 -1.002 -1.738", "H 1.416 -1.938 -1.596", "H -0.901 4.083 -1.447", "H -0.106 4.057 -0.133"], "intermediate 2": ["O -0.119 -1.272 1.817", "Si 0.475 0.221 1.518", "F 1.764 0.037 2.544", "F -0.062 1.511 2.377", "O -1.039 0.612 0.385", "Si -2.495 1.397 0.716", "O 1.997 1.749 -1.891", "P 1.462 0.366 -1.379", "O 0.009 0.151 -1.796", "O 2.432 -0.702 -1.791", "O 1.457 0.497 0.209", "O 1.649 -3.064 -1.269", "O 1.586 -3.346 1.271", "O 0.604 4.147 1.395", "O -2.098 -2.482 0.526", "O -0.792 -2.429 -1.900", "O 0.461 3.730 -1.289", "H -0.927 -1.609 1.338", "H -3.002 0.865 1.996", "H -3.398 1.065 -0.406", "H -2.278 2.857 0.795", "H 1.391 2.542 -1.662", "H -1.164 -2.712 -2.749", "H -0.766 0.426 -0.616", "H 0.675 -2.968 -1.540", "H 1.661 -3.188 -0.243", "H 2.447 -3.200 1.694", "H 1.006 -2.608 1.584", "H 0.321 3.347 1.871", "H 0.002 4.843 1.701", "H -2.981 -2.085 0.472", "H -1.758 -2.496 -0.399", "H -0.573 -1.464 -1.991", "H 2.044 -2.129 -1.473", "H -0.457 3.509 -1.508", "H 0.469 3.881 -0.308"], "saddle 3": ["O 0.420 -1.110 2.169", "Si 1.012 0.367 1.889", "F 2.440 0.183 2.660", "F 0.504 1.610 2.778", "O -0.961 0.766 0.935", "Si -2.121 1.883 1.383", "O 1.916 1.905 -1.777", "P 1.453 0.541 -1.152", "O -0.019 0.273 -1.424", "O 2.413 -0.529 -1.583", "O 1.604 0.777 0.422", "O 1.715 -2.906 -1.056", "O 1.990 -3.258 1.466", "O -1.752 -2.259 1.242", "O -1.631 2.233 -2.498", "O -0.797 -2.302 -1.338", "O 0.251 3.860 -1.410", "H -0.465 -1.431 1.818", "H -2.507 1.576 2.775", "H -3.279 1.728 0.471", "H -1.592 3.263 1.284", "H 1.295 2.695 -1.600", "H -1.293 -2.600 -2.116", "H -0.814 0.576 -0.039", "H 0.712 -2.823 -1.190", "H 1.867 -3.066 -0.049", "H 2.902 -3.141 1.774", "H 1.482 -2.501 1.843", "H -2.561 -1.726 1.286", "H -1.537 -2.322 0.281", "H -1.120 1.459 -2.163", "H -2.515 2.144 -2.112", "H -0.599 -1.338 -1.475", "H 2.066 -1.953 -1.272", "H -0.559 3.401 -1.751", "H 0.078 4.022 -0.470"], "the products' complex": ["O -0.942 -1.138 1.656", "Si -0.458 0.372 1.854", "F -1.200 1.083 3.073", "F 1.079 0.329 2.269", "O 3.188 1.108 -0.222", "Si 3.963 0.038 0.774", "O 0.019 2.957 -1.187", "P -0.355 1.444 -0.996", "O -1.616 1.139 -1.739", "O 0.836 0.549 -1.266", "O -0.665 1.352 0.590", "O 0.483 -1.935 -1.729", "O 0.759 -3.063 0.573", "O 2.181 3.629 0.086", "O -3.143 -1.638 0.423", "O -2.002 -1.588 -2.129", "O -3.867 0.862 -0.179", "H -1.830 -1.363 1.206", "H 5.341 -0.172 0.263", "H 3.246 -1.260 0.798", "H 4.054 0.591 2.147", "H 0.855 3.256 -0.686", "H -1.942 -0.603 -2.090", "H 2.308 0.851 -0.622", "H 0.623 -2.423 -0.839", "H 0.699 -0.948 -1.549", "H 0.202 -2.449 1.102", "H 1.664 -2.926 0.896", "H 1.989 3.820 1.018", "H 2.665 2.767 0.091", "H -3.809 -2.176 0.877", "H -3.556 -0.744 0.251", "H -2.466 -1.819 -1.295", "H -0.540 -1.911 -1.910", "H -3.105 1.041 -0.782", "H -4.659 0.969 -0.728"], "intermediate 3": ["O 0.412 1.726 0.543", "Si -1.057 0.861 -0.245", "F -1.662 0.761 1.356", "F -1.816 2.365 -0.432", "O -0.239 1.044 -1.780", "Si -0.391 2.220 -2.922", "O 1.641 -2.368 0.103", "P 0.423 -1.840 -0.733", "O -0.243 -0.696 0.050", "O -0.488 -2.992 -1.018", "O 1.013 -1.192 -2.050", "O 1.261 0.685 2.879", "O -2.533 -1.655 2.311", "O 3.100 -0.526 1.238", "O 2.740 1.445 -0.647", "O -2.855 -2.311 -0.191", "O -2.442 0.013 -0.917", "H 0.638 1.394 1.453", "H -1.785 2.339 -3.416", "H 0.060 3.541 -2.419", "H 0.483 1.822 -4.055", "H 2.238 -1.666 0.521", "H 1.552 1.301 3.571", "H -1.981 -2.722 -0.508", "H 0.640 0.081 3.318", "H 2.533 -0.126 1.942", "H -2.163 -0.774 2.083", "H -1.813 -2.127 2.759", "H 3.917 -0.816 1.671", "H 3.044 0.726 -0.045", "H 2.622 1.012 -1.506", "H 1.270 1.664 0.014", "H -2.766 -2.210 0.815", "H -2.764 -1.294 -0.533", "H -3.216 0.574 -1.070", "H 0.629 -0.261 -2.139"], "intermediate 4": ["O 0.543 1.562 0.768", "Si -0.920 0.918 -0.124", "F -1.609 0.606 1.397", "F -1.654 2.436 -0.128", "O -0.141 1.256 -1.632", "Si -0.237 2.576 -2.617", "O 1.530 -2.462 -0.173", "P 0.396 -1.768 -1.008", "O -0.287 -0.723 -0.099", "O -0.524 -2.813 -1.536", "O 1.120 -0.945 -2.153", "O 1.278 0.255 2.970", "O -2.434 -1.943 2.075", "O 3.071 -0.860 1.205", "O 2.857 1.372 -0.383", "O -3.018 -2.163 -0.603", "O -2.436 0.266 -0.965", "H 0.736 1.123 1.645", "H -1.625 2.810 -3.085", "H 0.268 3.798 -1.945", "H 0.624 2.283 -3.789", "H 2.148 -1.851 0.343", "H 1.591 0.786 3.720", "H -2.186 -2.549 -0.974", "H 0.617 -0.353 3.341", "H 2.523 -0.522 1.953", "H -2.134 -1.020 1.943", "H -2.905 -2.229 0.376", "H 3.865 -1.254 1.597", "H 3.119 0.556 0.105", "H 2.763 1.091 -1.306", "H 1.421 1.544 0.250", "H -3.171 -1.882 2.701", "H -2.725 -0.729 -0.813", "H -3.220 0.836 -0.911", "H 0.756 -0.008 -2.146"], "saddle 4": ["O 1.811 -0.071 -0.798", "Si 0.389 -0.672 -1.522", "F 1.324 -1.293 -2.787", "F -0.681 -1.914 -1.768", "O -0.283 0.597 -2.392", "Si -0.166 0.986 -3.997", "O -2.884 0.054 0.094", "P -1.650 -0.583 0.836", "O -1.906 -2.011 1.166", "O -0.377 -0.318 0.004", "O -1.487 0.328 2.121", "O 1.854 1.284 1.320", "O -1.813 2.265 -0.869", "O 0.888 -0.295 3.178", "O 1.474 -2.932 -0.291", "O 0.461 -2.815 2.316", "O 0.092 3.114 0.948", "H 2.620 -0.177 -1.318", "H 1.229 1.327 -4.363", "H -1.031 2.172 -4.200", "H -0.646 -0.127 -4.851", "H -2.285 2.931 -1.392", "H 0.447 -3.588 2.900", "H 1.544 0.677 2.064", "H 1.862 0.717 0.447", "H 1.129 -0.201 4.113", "H -1.250 1.757 -1.503", "H -2.663 0.959 -0.283", "H -0.643 0.160 2.628", "H 0.850 -1.269 2.978", "H -0.367 3.328 1.775", "H 0.928 -3.610 -0.715", "H -0.468 -2.684 2.002", "H 1.182 -2.943 0.647", "H 1.134 2.010 1.192", "H -0.619 2.835 0.320"], "saddle 5": ["O 1.599 -0.476 -1.088", "Si 0.016 -1.034 -1.408", "F 0.657 -2.099 -2.555", "F -1.204 -2.126 -1.147", "O -0.658 0.046 -2.497", "Si -0.759 0.005 -4.148", "O -2.773 0.684 0.373", "P -1.561 -0.008 1.083", "O -1.975 -1.233 1.817", "O -0.424 -0.204 0.059", "O -1.008 1.123 2.062", "O 2.194 1.218 0.653", "O -1.783 2.314 -1.370", "O 1.361 0.227 2.931", "O 1.083 -3.062 0.225", "O 0.367 -2.271 2.795", "O 0.306 3.025 0.434", "H 2.293 -0.833 -1.660", "H 0.588 0.043 -4.765", "H -1.518 1.212 -4.552", "H -1.480 -1.206 -4.609", "H -2.480 1.391 -0.309", "H -0.562 -2.013 2.570", "H 1.964 0.806 1.548", "H 1.967 0.503 -0.081", "H 1.779 0.465 3.772", "H -1.339 1.582 -1.857", "H -1.058 2.733 -0.860", "H -0.154 0.864 2.514", "H 1.128 -0.740 2.981", "H 0.505 3.933 0.711", "H 0.461 -3.768 -0.001", "H 0.312 -2.877 3.549", "H 0.871 -2.845 1.160", "H 1.536 1.980 0.529", "H -0.252 2.639 1.141"]}, "run_times": ["search by a learned potential (OrbMol-v2) plus a model of solvation (36 atoms): 915 s on 32 vCPUs (AMD EPYC).", "convergence of saddles, with the descents to their ends, by B3LYP-D4 in C-PCM water, in PySCF, 11 runs (36 atoms): 477 to 2,370 s each on 16 vCPUs (AMD EPYC, Intel Xeon).", "relaxation of the lowest candidates by B3LYP-D4 in C-PCM water, in PySCF, 9 runs (36 atoms): 67 to 985 s each on 16 vCPUs (AMD EPYC, Intel Xeon).", "vibrations by B3LYP-D4 in C-PCM water, in PySCF, 22 runs (36 atoms): 657 to 1,151 s each on 32 vCPUs (AMD EPYC, Intel Xeon).", "def2-TZVPD single points in PySCF, in four functionals in SMD water, and in ωB97M-V also in C-PCM and a vacuum, 18 runs (36 atoms): 1,151 to 2,079 s each on 8 vCPUs (AMD EPYC, Intel Xeon).", "search by a learned potential (OrbMol-v2) plus a model of solvation, 3 runs (6 to 10 atoms): 18 to 237 s each on 4 vCPUs (AMD EPYC, Intel Xeon).", "relaxation of the lowest candidates by B3LYP-D4 in C-PCM water, in PySCF, 4 runs (6 to 12 atoms): 17 to 294 s each on 4 vCPUs (AMD EPYC).", "vibrations by B3LYP-D4 in C-PCM water, in PySCF, 3 runs (6 to 10 atoms): 21 to 150 s each on 4 vCPUs (AMD EPYC, Intel Xeon).", "search by a learned potential (OrbMol-v2) plus a model of solvation, 4 runs (12 to 26 atoms): 117 to 1,265 s each on 16 vCPUs (AMD EPYC).", "relaxation of the lowest candidates by B3LYP-D4 in C-PCM water, in PySCF, 2 runs (26 atoms): 303 to 778 s each on 8 vCPUs (AMD EPYC).", "vibrations by B3LYP-D4 in C-PCM water, in PySCF, 3 runs (12 to 26 atoms): 139 to 778 s each on 16 vCPUs (AMD EPYC, Intel Xeon).", "def2-TZVPD single points in PySCF, in four functionals in SMD water, and in ωB97M-V also in C-PCM and a vacuum, 6 runs (6 to 26 atoms): 39 to 909 s each on 4 vCPUs (AMD EPYC, Intel Xeon)."]}